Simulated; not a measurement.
{"formula": "Sr2IrAu3Ga4", "space_group": "P-4m2", "property": "electric field gradients and quadrupole couplings", "method": {"name": "r²SCAN", "program": "dft", "known_error": "These runs use's own PAW data, which differ from the ground state's."}, "notes": ["The gradients are for atoms at rest. Vzz is the tensor's principal value of largest size. A coupling is the size of eQVzz/h, for the isotope's tabulated quadrupole moment Q (Stone, IAEA, INDC(NDS)-0833, 2021). A site's number counts its element's sites in the structure's order.", "Spin–orbit coupling is left out, which can move the gradients at and beside Ir and Au. In our tests it moved some heavy elements' by next to nothing, and Bi's in Bi₂Se₃ by over half."], "caution": "Some of these results are doubtful; see the notes after them.", "values": {"sites": {"Sr": {"Vzz_1e21_V_per_m2": 1.02, "asymmetry": 0.95, "isotope": "87Sr", "quadrupole_coupling_size_MHz": 7.55, "highest_NQR_line_MHz": 1.16}, "Ir": {"Vzz_1e21_V_per_m2": -4.36, "asymmetry": 0.0, "isotope": "191Ir", "quadrupole_coupling_size_MHz": 86.0, "highest_NQR_line_MHz": 43.0}, "Au1": {"Vzz_1e21_V_per_m2": 16.3, "asymmetry": 0.0, "Vzz_axis": "along c", "isotope": "197Au", "quadrupole_coupling_size_MHz": 216, "highest_NQR_line_MHz": 108}, "Au2": {"Vzz_1e21_V_per_m2": -7.26, "asymmetry": 0.23, "Vzz_axis": "along c (towards a neighbouring Ga)", "isotope": "197Au", "quadrupole_coupling_size_MHz": 96.0, "highest_NQR_line_MHz": 48.4}, "Ga1": {"Vzz_1e21_V_per_m2": -4.53, "asymmetry": 0.0, "isotope": "69Ga", "quadrupole_coupling_size_MHz": 18.7, "highest_NQR_line_MHz": 9.36}, "Ga2": {"Vzz_1e21_V_per_m2": -4.4, "asymmetry": 0.0, "isotope": "69Ga", "quadrupole_coupling_size_MHz": 18.2, "highest_NQR_line_MHz": 9.09}, "Ga3": {"Vzz_1e21_V_per_m2": 4.55, "asymmetry": 0.08, "isotope": "69Ga", "quadrupole_coupling_size_MHz": 18.8, "highest_NQR_line_MHz": 9.41}}}, "structure": {"cell": {"a": 4.321, "c": 10.992}, "sites": [["Sr", "2g", 0, 0.5, 0.2475], ["Ir", "1a", 0, 0, 0], ["Au", "1b", 0.5, 0.5, 0], ["Au", "2g", 0, 0.5, 0.638], ["Ga", "1c", 0.5, 0.5, 0.5], ["Ga", "1d", 0, 0, 0.5], ["Ga", "2g", 0, 0.5, 0.8764]], "relaxed_in": "r²SCAN", "starting_structure": "a calculated one from the Alexandria database"}, "ground_state": {"method": "r²SCAN", "program": "dft", "energy_above_hull_meV_per_atom": 36, "magnetic_order": "none"}, "notes_on_the_results": {"notes": ["By Löwdin's projections in the DFT code, Au1's d orbitals hold 9.55 electrons, and dxy + dx²−y² − (dxz + dyz)/2 − dz² is −0.03, with z along the axis of Vzz; Au2's d orbitals hold 9.56 electrons, and dxy + dx²−y² − (dxz + dyz)/2 − dz² is −0.01, with z along the axis of Vzz. These counts move charge from anions to cations, so they compare only between sites with like neighbours, and to about 0.03 electron. A positive imbalance makes Vzz more positive, but uneven p orbitals, which aren't counted, often outweigh it.", "The gradient at Au1 and Au2 is less sure than the known error says. Those of linear gold(I) were 11 to 38% too small, and those of square-planar gold(III) up to 1.9 mm/s off, most of all where the measured one is near zero.", "The gradient at Ir is less sure than the known error says.", "At Sr, Ir, Ga1, Ga2 and Ga3, a coarser mesh of k-points may change the gradient by up to a quarter, or by 0.04 × 10²¹ V/m² where it is small.", "Where the asymmetry is near 1, Vzz's sign and axis say little."]}, "run_times": {"this_property": ["r²SCAN single point with electric field gradients (10 atoms, 1,960 k-points): 3.9 min on 4 vCPUs (Intel Xeon).", "r²SCAN single point with electric field gradients on a coarser k-mesh as a check (10 atoms, 968 k-points): 49 s on 4 vCPUs (Intel Xeon).", "r²SCAN single point (10 atoms, 432 k-points): 43 s on 4 vCPUs (AMD EPYC).", "Together these used 22 vCPU-minutes."]}}